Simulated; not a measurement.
{"material": "amorphous B₄₆H₂₉C₁₅N₁₀ at 2.484 g/cm³", "nominal_atomic_percent": {"B": 46.0, "C": 15.0, "H": 29.0, "N": 10.0}, "how_its_cells_were_made": "Learned potentials (NEPs) cooled 6 melts of about 126 atoms (starting temperature 3400 to 4000 K) at 120 to 560 K/ps, at the stated density. Of several coolings of each, the amorphous one of lowest energy was annealed by the learned potential PET-MAD. The amorphous ones were 6 from NEP89. VASP, in r²SCAN+rVV10 without spin, then relaxed each glass's atoms at 0 K. Springs hindered gas molecules from forming while it was hot. The density is an input. So fast a quench leaves far more dangling bonds than a real film has, and the composition may really crystallise or unmix.", "cell": "Number 6 of 6. One cell's values scatter about the glass's.", "atoms_in_the_cell": {"B": 58, "C": 19, "H": 37, "N": 13}, "structure": {"method": "A learned potential's quench, last relaxed in r²SCAN+rVV10 by our DFT code.", "cubic_cell_side_angstrom": 8.956, "positions_angstrom": {"B": [[8.83, 1.65, 0.94], [6.02, 2.2, 6.34], [4.49, 5.02, 4.68], [1.2, 8.49, 0.86], [7.91, 1.05, 2.33], [0.9, 4.96, 3.61], [1.64, 2.75, 4.48], [4.28, 3.31, 4.22], [4.39, 3.97, 0.25], [3.2, 2.58, 5.54], [7.66, 5.33, 1.06], [4.95, 0.78, 8.67], [7.97, 0.03, 0.72], [1.49, 2.38, 0.92], [2.9, 1.7, 1.68], [2.76, 1.86, 8.89], [7.81, 5.03, 7.19], [7.8, 1.52, 8.6], [0.18, 7.56, 7.71], [6.26, 7.51, 3.48], [6.56, 0.41, 8.84], [2.89, 5.71, 4.2], [6.11, 8.75, 4.61], [2.2, 0.06, 8.52], [4.01, 2.89, 2.41], [5.49, 8.59, 7.63], [2.27, 3.26, 2.11], [3.32, 3.62, 6.91], [5.89, 2.8, 4.68], [0.31, 6.41, 2.69], [0.6, 6.0, 5.53], [2.28, 7.4, 4.1], [4.63, 1.05, 6.81], [6.43, 0.17, 1.56], [2.52, 0.13, 2.14], [8.72, 7.19, 4.16], [2.0, 6.2, 2.93], [5.93, 0.28, 6.15], [3.61, 7.23, 5.15], [6.38, 2.29, 8.61], [3.46, 5.53, 2.45], [5.46, 2.46, 1.73], [1.99, 0.7, 6.5], [3.3, 7.33, 6.82], [3.21, 5.75, 5.9], [5.67, 1.3, 3.7], [1.1, 1.35, 8.6], [7.3, 8.15, 5.94], [7.0, 5.19, 3.68], [0.7, 3.08, 6.73], [3.62, 0.55, 0.6], [0.94, 8.35, 6.04], [6.66, 1.39, 5.03], [8.5, 1.13, 6.54], [2.42, 3.95, 0.45], [0.24, 3.03, 2.01], [5.11, 7.43, 4.66], [4.73, 3.3, 5.87]], "C": [[7.6, 8.19, 4.2], [5.8, 5.99, 4.42], [6.38, 1.5, 2.36], [4.68, 7.27, 7.64], [8.43, 6.62, 1.39], [1.72, 5.16, 8.83], [1.86, 5.08, 5.41], [5.71, 7.86, 2.06], [1.86, 3.64, 5.86], [1.95, 8.11, 7.27], [8.2, 1.44, 4.96], [2.75, 8.2, 0.79], [7.4, 2.42, 7.28], [3.48, 4.22, 1.65], [1.13, 3.5, 3.21], [8.51, 5.66, 3.97], [4.32, 4.74, 6.4], [8.89, 7.71, 0.38], [8.42, 0.5, 3.76]], "H": [[4.36, 6.28, 2.44], [2.55, 6.31, 1.84], [0.52, 0.25, 3.68], [8.8, 3.87, 0.18], [5.75, 7.14, 1.25], [4.67, 8.12, 2.19], [1.11, 5.76, 0.53], [0.38, 7.61, 3.02], [0.77, 5.7, 7.42], [3.5, 2.59, 3.56], [6.17, 4.92, 8.55], [7.62, 3.82, 5.04], [1.07, 0.24, 1.87], [4.8, 1.82, 8.02], [5.04, 5.18, 7.03], [3.16, 7.24, 0.57], [6.17, 4.2, 2.0], [1.1, 4.64, 8.13], [4.56, 0.93, 3.73], [6.29, 6.08, 5.39], [6.99, 7.08, 6.3], [8.61, 2.41, 4.72], [7.63, 7.13, 1.91], [1.35, 0.45, 5.38], [6.7, 8.29, 8.12], [3.05, 0.39, 4.09], [1.62, 1.59, 4.42], [2.43, 5.78, 8.29], [7.55, 3.19, 3.57], [7.54, 3.37, 0.94], [4.61, 6.85, 8.64], [6.94, 5.11, 6.39], [3.5, 8.22, 5.89], [5.33, 6.6, 7.09], [4.54, 5.05, 8.74], [6.82, 6.39, 8.4], [5.8, 5.73, 2.04]], "N": [[3.29, 1.22, 6.17], [8.54, 8.59, 6.69], [6.59, 5.1, 2.16], [5.65, 3.18, 0.5], [1.0, 7.36, 5.0], [2.62, 8.67, 3.48], [8.36, 3.97, 1.1], [7.01, 3.74, 4.23], [8.93, 6.11, 6.94], [8.37, 3.59, 7.11], [7.07, 5.41, 8.56], [3.31, 3.18, 8.32], [0.89, 1.65, 7.11]]}}, "density": {"method": "It's an input.", "g_per_cm3": 2.48}, "pressure": {"method": "The static pressure at that density, in r²SCAN+rVV10 by our DFT code.", "known_error": "It was within 1.5 GPa of VASP's in 19 films. It depends on the quench, and isn't a prediction of a deposited film's stress.", "caution": "Some of these results are doubtful; see the notes after them.", "gpa": 21.2, "notes_on_the_results": {"caution": ["At this density the quenched network is strongly compressed, so the values below aren't those of a film that is free of stress."]}}, "thermal_conductivity": {"method": "Calculated by the harmonic theory of Allen and Feldman, in r²SCAN+rVV10 without spin, by our plane-wave PAW DFT code. That relaxed the cell's atoms again at its volume, to 0.003 eV/Å, and found its force constants by perturbation theory, at 500 eV and the k-point (¼, ¼, ¼). They were interpolated to 4×4×4 wavevectors, with the long-ranged forces of the Born charges. A mode's diffusivity sums its couplings to the others by the heat flux, and we gave that sum's delta function a Gaussian's standard deviation of 2.3 meV, which is four spacings of the lower half of the modes. The modes have Bose–Einstein statistics, and the structure is frozen at every temperature. Anharmonicity, the long free paths of sound waves, any electrons' heat and a film's interfaces are left out.", "known_error": "It failed its check, and can read far too low. For 17 films of silicon nitride, silicon and carbon at room temperature, it gave a median 0.7 of the measured value, and 0.4 to 1.0 for eight in ten. It told them apart no better than one constant does. Hydrogenated silicon came out at a third of the measured value, and a bulk diamond-like carbon at under a tenth. Three carbon films read 0.8 to 1.5 at room temperature, and 0.4 to 0.9 at 100 K.", "cautions": ["Some of these results are doubtful; see the notes after them."], "at_300_k_w_per_m_k": 1.57, "along_x_y_and_z_at_300_k_w_per_m_k": [1.61, 1.6, 1.49], "by_temperature_w_per_m_k": {"100 K": 0.436, "150 K": 0.779, "200 K": 1.09, "250 K": 1.35, "300 K": 1.57, "400 K": 1.88, "500 K": 2.08, "600 K": 2.21}, "notes_on_the_results": {"cautions": ["In this cell, halving or doubling the Gaussian changes the value at 100 K by 28%."]}}, "dielectric_response": {"method": "Perturbation theory in r²SCAN+rVV10 by our DFT code, on a shifted 2×2×2 mesh, with the ions' part from the harmonic modes at Γ. One soft mode can dominate that part in a cell.", "known_error": "These weren't checked against measurements, and defect levels in a quenched cell's gap can inflate them. In 16 cells the electronic constant was a median 7% above that of a method in VASP, and the static one 11%.", "electronic_dielectric_constant": 8.31, "static_dielectric_constant": 13.3, "mean_born_charges_e": {"B": 0.81, "C": -1.27, "H": 0.06, "N": -1.95}}, "run_times": ["r²SCAN+rVV10 relaxation, perturbation theory with a field and Allen–Feldman sums in our DFT code (127 atoms): 479 s on 16 vCPUs (AMD EPYC)."]}